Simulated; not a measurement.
{"formula": "MgCdS2", "space_group": "R-3m", "property": "refractive index and optical absorption", "method": {"name": "r²SCAN by independent particles, moved to HSE06's gap, without excitons, local fields, phonons or spin–orbit coupling", "program": "dft", "known_error": "In our tests on 54 crystals with direct gaps over 1.2 eV, it missed the refractive index measured below the gap by 3% on average, while Abbe numbers were about a quarter too high, and absorption near the edge was often only half the measured."}, "notes": ["The onsets share the error of HSE06's gap. In our tests on 150 semiconductors to which it gave 1 to 4 eV, HSE06 missed the measured gap by 0.3 eV on average, and was up to about 1 eV too narrow in ionic ones.", "Coordinates of k are in the reciprocal axes of the conventional cell.", "The remaining notes are on the crystal's structure and ground state.", "The gap in r²SCAN is typically 20 to 30% too narrow, by our tests."], "caution": "The crystal's structure or ground state is in some doubt; see the notes after the results.", "structure": {"cell": {"a": 3.774, "c": 18.505}, "sites": [["Mg", "3a", 0, 0, 0], ["Cd", "3b", 0, 0, 0.5], ["S", "6c", 0, 0, 0.2541]], "relaxed_in": "r²SCAN", "starting_structure": "a calculated one from the Alexandria database"}, "values": {"refractive_index_at_long_wavelengths": 2.44, "electronic_permittivity": 5.94, "refractive_index_at_589_nm": 2.55, "refractive_index_at_589_nm_by_polarisation": {"across c": 2.54, "along c": 2.57}, "birefringence_at_long_wavelengths": 0.027, "birefringence_at_589_nm": 0.033, "abbe_number": null, "onset_of_direct_absorption_at_1_per_μm_eV": 3.73, "onset_above_band_gap_eV": 1.32, "onset_of_direct_absorption_at_10_per_μm_eV": 4.37, "direct_absorption_at_589_nm_per_μm": 0, "efficiency_of_an_ideal_solar_cell_0.5_μm_thick_by_direct_absorption_percent": 0.8}, "ground_state": {"method": "r²SCAN", "program": "dft", "energy_above_hull_meV_per_atom": 60, "magnetic_order": "none"}, "notes_on_the_results": {"notes": ["Every transition is moved up by 0.47 eV, which makes the least direct gap 2.62 eV, as in HSE06. The band gap in HSE06 is 2.41 eV, and without phonons nothing is absorbed between the two.", "The transition across r²SCAN's least direct gap, at the zone-boundary point k = (0, 0.5, 1), is forbidden or nearly so: its Kane energy 2|p|²/m is under 0.01 eV. The first transition at that point whose mean Kane energy is 1 eV or more lies 1.74 eV higher.", "Direct absorption that is under 1 per μm, but can still matter in a thick piece, begins at the least direct gap of 2.62 eV.", "The polarisations' onsets lie close together: their spread, from where one reaches 1 per μm to where all do, is 0.02 eV.", "Up to 10 eV, the mean ε₂, smoothed by 0.1 eV, has peaks of 12 at 5.6 eV, 12 at 6.4 eV and 8.2 at 8.5 eV.", "The mean index rises by 0.0906 from 656 to 486 nm, for an Abbe number of 17.1, which doesn't count, since the crystal absorbs at or near those wavelengths.", "Sunlight (AM1.5G) offers 7.3 mA/cm² above the band gap of 2.41 eV, of which a film 500 nm thick on a mirror, with no reflection at its front, absorbs 0.4 by direct transitions. With only the radiative loss of a perfect absorber with that gap, a film's efficiency would be 0.8%.", "The remaining notes are on the crystal's structure and ground state.", "Another structure of this formula, one built by analogy in space group P-4m2, lies 42 meV per atom below the crystal."]}, "run_times": {"this_property": ["HSE06 single point with band energies, 2 runs (4 atoms, 108 k-points, bands at 1 k-point): 6 s each on 16 vCPUs (AMD EPYC).", "r²SCAN single point with independent-particle optics (4 atoms, 256 k-points, 37 bands, k·p interpolation between the k-points): 21 s on 4 vCPUs (AMD EPYC).", "r²SCAN single point with independent-particle optics (4 atoms, 256 k-points, 1 k-point for the optics, 8 empty bands): 5 s on 4 vCPUs (AMD EPYC).", "Together these used 4.9 vCPU-minutes."]}}